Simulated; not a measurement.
{"formula": "Ca5Ge2N6", "space_group": "C2/c", "property": "Seebeck coefficient against doping and temperature", "of": {"carriers": "holes"}, "method": {"name": "Boltzmann equation at a constant relaxation time, on HSE06's bands with spin–orbit coupling, as our own script fitted them to its levels and r²SCAN's", "program": "The DFT code and BoltzTraP2 26.3.1", "known_error": "In our only tests with gaps over 1 eV in r²SCAN, on three oxides and TiCoSb, whose gaps reach 2.2 eV, it fell short of all 14 measured coefficients, typically by a third. Our checks add no k-points between the lines that a note describes, so a value can occasionally be off by several times what they show, above all where many bands cross near an edge, as in a supercell."}, "notes": ["Each mass is that of one parabolic band with as many holes and the same conductivity or Seebeck coefficient.", "The values without an axis are for grains of all orientations side by side. In so low a symmetry the axes are the conductivity's principal ones, which are found anew at each doping and temperature.", "While one sign of carrier conducts, the coefficient depends on how the relaxation time changes with energy, and not on its length. The second set of values has scattering in proportion to the density of states, which in doped crystals missed measurements by more, nearly always falling short, and sometimes had the wrong sign.", "The highest power factor is sought among the dopings of 10¹⁷ to 10²¹ per cm³ that give the coefficient the carriers' own sign, and leave the Fermi level within 0.5 eV of the gap.", "Doping only moves the Fermi level in the static crystal's bands, which is crude at 10²¹ per cm³. Phonon drag and polarons are left out, and whether the crystal can be so doped or so heated isn't calculated.", "The remaining notes are on the crystal's structure and ground state.", "The gap in r²SCAN is typically 20 to 30% too narrow, by our tests."], "structure": {"cell": {"a": 10.171, "b": 6.001, "c": 12.987, "beta": 99.45}, "sites": [["Ca", "4e", 0, 0.1219, 0.25], ["Ca", "8f", 0.0753, 0.2466, 0.0055], ["Ca", "8f", 0.1513, 0.4084, 0.7157], ["Ge", "8f", 0.2199, 0.3731, 0.4201], ["N", "8f", 0.0495, 0.4587, 0.3707], ["N", "8f", 0.1522, 0.0286, 0.6553], ["N", "8f", 0.2284, 0.0482, 0.4363]], "relaxed_in": "r²SCAN", "starting_structure": "a calculated one from the Materials Project"}, "values": {"net_doping_per_cm3": [1e+18, 1e+19, 1e+20, 1e+21], "seebeck_coefficient_microvolt_per_K": {"300 K": [610, 413, 219, 65], "600 K": [697, 498, 302, 124], "900 K": [751, 553, 356, 168]}, "seebeck_coefficient_with_scattering_by_density_of_states_microvolt_per_K": {"300 K": [568, 370, 178, 10], "600 K": [642, 443, 246, 58], "900 K": [692, 493, 296, 103]}, "seebeck_coefficient_by_axis_microvolt_per_K": {"best conducting": {"300 K": [602, 404, 211, 51], "600 K": [679, 481, 284, 99], "900 K": [727, 528, 331, 140]}, "second": {"300 K": [623, 425, 232, 85], "600 K": [722, 524, 328, 153], "900 K": [779, 580, 383, 194]}, "third": {"300 K": [646, 447, 252, 87], "600 K": [731, 533, 336, 152], "900 K": [790, 592, 394, 207]}}, "conductivity_over_relaxation_time_1e18_per_ohm_m_s": {"300 K": [0.017, 0.17, 1.6, 12], "600 K": [0.012, 0.12, 1.2, 9.2], "900 K": [0.0085, 0.085, 0.83, 6.9]}, "conductivity_over_relaxation_time_by_axis_1e18_per_ohm_m_s": {"best conducting": {"300 K": [0.033, 0.33, 3.2, 21], "600 K": [0.022, 0.22, 2.1, 15], "900 K": [0.014, 0.14, 1.3, 10]}, "second": {"300 K": [0.014, 0.14, 1.4, 12], "600 K": [0.012, 0.12, 1.2, 10], "900 K": [0.0094, 0.094, 0.93, 8.4]}, "third": {"300 K": [0.0027, 0.027, 0.28, 3.0], "600 K": [0.0026, 0.026, 0.26, 2.4], "900 K": [0.0022, 0.022, 0.21, 2.0]}}, "fermi_level_below_the_valence_band_top_eV": {"300 K": [-0.12, -0.06, 0.0, 0.12], "600 K": [-0.31, -0.19, -0.07, 0.08], "900 K": [-0.52, -0.34, -0.16, 0.03]}, "conductivity_mass_in_electron_masses": {"300 K": [1.7, 1.7, 1.7, 2.3], "600 K": [2.3, 2.3, 2.4, 3.1], "900 K": [3.3, 3.3, 3.4, 4.1]}, "seebeck_mass_in_electron_masses": {"300 K": [2.5, 2.5, 2.4, 2.2], "600 K": [2.4, 2.4, 2.4, 2.4], "900 K": [2.5, 2.5, 2.5, 2.4]}, "highest_power_factor_over_relaxation_time_1e10_W_per_m_K2_s": {"300 K": 8.6, "600 K": 16, "900 K": 20}, "doping_at_that_power_factor_per_cm3": {"300 K": 2e+20, "600 K": 5e+20, "900 K": 8e+20}, "seebeck_coefficient_at_that_power_factor_microvolt_per_K": {"300 K": 160, "600 K": 176, "900 K": 183}, "gap_of_these_bands_eV": 3.19}, "ground_state": {"method": "r²SCAN", "program": "dft", "energy_above_hull_meV_per_atom": 14, "magnetic_order": "none"}, "notes_on_the_results": {"notes": ["The bands are r²SCAN's, corrected by a fit to HSE06's own levels at 36 k-points. Near the edges the fit misses a point that is left out of it by about 4 meV, on average.", "The bands have a gap of 3.19 eV, against a gap of 2.53 eV in r²SCAN with spin–orbit coupling.", "The sums count the calculated bands' states within 1.2 eV of the band edges, with BoltzTraP2's limit on the Fermi function's argument (fd._FD_XMAX) set to 60. For the second set, our script finds the mean squared velocity at each energy in bins of 0.005 meV, on up to eight randomly shifted k-meshes.", "BoltzTraP2 interpolated the bands from 878 k-points that symmetry leaves distinct, and misses further points near the edges by about 1 meV. The crystal's lattice planes lie up to 12.8 Å apart, so each k-point near a band edge was put on a line of 16 across the zone, at right angles to those planes. As a check, the sums were repeated with lines of half as many, and with a Fourier series that is smoother from one line to the next, each time with other random shifts. That changes the given tables of Seebeck coefficients and conductivities by 5% or less, with a coefficient's size taken as at least 86 μV/K and at most 500.", "The remaining notes are on the crystal's structure and ground state.", "The crystal lies 14 meV per atom above another structure of this formula, one built by analogy with a form of Ca₅Si₂N₆, in space group C2/m."]}, "run_times": {"this_property": ["r²SCAN+SOC single point with band energies, 7 runs (26 atoms, 24 k-points): from 25 s (bands at 13 k-points) to 79 s (bands at 61 k-points) on 16 vCPUs (Intel Xeon), summing to 6.1 min.", "Gaussian-process model of a hybrid's correction to the bands, 3 runs: 1 to 2 s each on 4 vCPUs (AMD EPYC), summing to 4 s.", "HSE06+SOC single point with band energies, 5 runs (26 atoms, 15 k-points, bands at 6 k-points, light settings): 2.3 to 4.8 min each on 32 vCPUs (Intel Xeon), summing to 16 min.", "r²SCAN+SOC single point with band energies, 10 runs (26 atoms, 24 k-points): from 64 s to 3.2 min (both of those: bands at 71 k-points) on 16 vCPUs (Intel Xeon), summing to 16 min.", "BoltzTraP2, band interpolation and Boltzmann transport, 3 runs (26 atoms, 19 bands): from 20 s (446 irreducible k-points) to 30 s (878 irreducible k-points) on 4 vCPUs (AMD EPYC), summing to 76 s.", "Together these used 15 vCPU-hours."]}}